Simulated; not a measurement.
{"formula": "Cu5PuBr12", "space_group": "C2/m", "property": "Bader charges", "method": {"name": "r²SCAN+U+rVV10 (U = 3 eV on Cu), with Bader's analysis of the density", "program": "our DFT code", "known_error": "In our tests on over 100 crystals, our DFT code's and VASP's mean charges of an element differed by 0.01 e in the median, and by about 0.3 e at most, in perchlorates, where our DFT code's match a calculation with all the electrons."}, "notes": ["Sites are numbered by element in the order of the structure's list, and are given only where an element's atoms differ by 0.05 e or more.", "A Bader charge is not an oxidation state: in a salt it's usually smaller, and in an alloy it also counts how the atoms share the space.", "Our own script averages the atoms' charges, and gives any maximum of the density on a bond between two like atoms of a non-metal or metalloid to those atoms.", "Electrons between the atoms, as in an electride, count as an atom's unless the density has a maximum there.", "The values leave out spin–orbit coupling.", "The remaining notes are on the crystal's structure and ground state.", "A partly filled 5f shell has several states in r²SCAN, and a calculation can end in one that is up to 0.1 eV per atom above the lowest, with another gap and another ranking of the magnetic orders.", "r²SCAN puts the filled 5f levels of plutonium too high and the empty ones too low, which can close a gap, and then makes its magnetic order unreliable.", "The ground state's two gaps alone don't show whether spin–orbit coupling has inverted the bands.", "r²SCAN+U+rVV10 can choose the wrong magnetic order, or give one to a crystal that really has none."], "caution": "The crystal's structure or ground state is in some doubt; see the notes after the results.", "structure": {"cell": {"a": 6.922, "b": 10.799, "c": 12.789, "beta": 104.61}, "sites": [["Cu", "2a", 0, 0, 0], ["Cu", "4g", 0, 0.3334, 0], ["Cu", "4h", 0, 0.1782, 0.5], ["Pu", "2d", 0, 0.5, 0.5], ["Br", "4i", 0.0968, 0, 0.382], ["Br", "4i", 0.3281, 0, 0.8825], ["Br", "8j", -0.1045, 0.3248, 0.6324], ["Br", "8j", 0.1724, 0.1664, 0.1167]], "relaxed_in": "r²SCAN+U+rVV10 (U = 3 eV on Cu)", "starting_structure": "a calculated one from the Alexandria database"}, "values": {"mean_charges_e": {"Cu": 0.73, "Pu": 2.01, "Br": -0.47}, "charges_of_unlike_sites_e": {"Cu1": 0.81, "Cu2": 0.82, "Cu3": 0.6, "Br1": -0.54, "Br2": -0.41, "Br3": -0.52, "Br4": -0.41}, "mean_basin_volumes_Å3": {"Cu": 12.5, "Pu": 19.1, "Br": 31.7}}, "ground_state": {"method": "r²SCAN+U+rVV10", "program": "our DFT code", "energy_above_hull_meV_per_atom": 30, "magnetic_order": "ferromagnetic", "kind_of_order_is_decided_in_this_method": false}, "notes_on_the_results": {"notes": ["The remaining notes are on the crystal's structure and ground state.", "The crystal's relaxation moved far from the starting structure.", "The ground state's moments on plutonium are the spins alone, without the orbital moments that spin–orbit coupling brings. The real moments on plutonium, and their order, may be quite different, or they may vanish.", "The magnetic order is undecided, since the lowest states are too close to rank with confidence.", "The crystal comes out as a metal with its U, which suits insulators: a U favours moments, and an order of charges or orbitals that would open a gap can be missed."]}, "run_times": {"this_property": ["Our DFT code, r²SCAN+U+rVV10 single point with Bader charges (18 atoms, 189 k-points, spin-polarised): 4.4 min on 16 vCPUs (Intel Xeon)."]}}